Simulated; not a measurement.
{"formula": "GaAl4P5", "space_group": "Imm2", "property": "point defect", "of": {"defect": "O on P's site", "site": ["P", "4d", 0, 0.0999, 0.7497]}, "method": {"name": "r²SCAN supercell at one k-point, searched from several starting structures in PBEsol, corrected for its size, and set against HSE06's band edges", "program": "VASP 6.6.1, with our DFT code for the band edges and the permittivity, and pydefect 0.10.1 for the correction", "known_error": "Twenty donors' levels were 0.15 eV from measured ones on average, but the seven deeper than 0.1 eV were 0.4 off and the worst 1.4; formation energies were 0.5 eV off for Schottky and Frenkel pairs, nearly all in halides, and a like calculation of neutral oxygen vacancies was 0.8 eV off."}, "notes": ["O₂ is taken as no richer than at 1000 K and 1 bar, and all else is at 0 K.", "Only the nearest neighbours are listed, so longer bonds may be left out.", "The remaining notes are on the crystal's structure and ground state.", "The gap in r²SCAN is typically 20 to 30% too narrow, by our tests."], "caution": "Some of these results are doubtful; see the notes after them.", "values": {"host_band_gap_eV": 2.27, "stable_charges": null, "transition_levels": [{"charges": "+1/0", "above_valence_band_eV": null, "below_conduction_band_eV": null}, {"charges": "0/-1", "above_valence_band_eV": null, "below_conduction_band_eV": null}], "formation_energy_with_fermi_level_at_valence_band_top_eV": {"+1": 1.02, "0": null, "-1": 4.41}, "formation_energy_with_fermi_level_in_mid_gap_eV": null, "growth_for_these_energies": {"favours_the_defect": "most", "chemical_potentials_from_elements_at_0_K_eV": {"O": -5.22, "P": -1.05}, "in_equilibrium_with": ["elemental Ga", "solid AlP from the Materials Project", "solid Al₂O₃ from the Materials Project"]}, "unpaired_electrons": {"+1": 0, "0": 1, "-1": 0}}, "structure": {"cell": {"a": 3.873, "b": 19.354, "c": 5.471}, "sites": [["Ga", "2a", 0, 0, 0], ["Al", "4d", 0, 0.1998, 0.0002], ["Al", "4d", 0, 0.4002, 0], ["P", "2b", 0, 0.5, 0.7497], ["P", "4d", 0, 0.0999, 0.7497], ["P", "4d", 0, 0.3, 0.7502]], "relaxed_in": "r²SCAN", "starting_structure": "a guess, made by putting other elements into another crystal's structure, and relaxing or resizing it with learned potentials"}, "ground_state": {"method": "r²SCAN", "program": "our DFT code", "energy_above_hull_meV_per_atom": 2, "magnetic_order": "none"}, "notes_on_the_results": {"notes": ["Charges from +1 to −1 were calculated, in a supercell of 50 atoms whose images lie 9.5 Å apart. There, at one mean-value k-point, away from Γ, VASP relaxed eleven defect structures with PBEsol, and then, with r²SCAN, the best at each charge that the defect held. A relaxation stops, often at its first step in the second functional, once it is predicted to gain under 4 meV more in the first or 8 meV in the second, and that gain is counted. One that runs out of steps may have up to 50 meV left. The size correction (after Kumagai and Oba) uses a static permittivity of 9.9. Of three sites it is on the one that is lowest at a charge of +1, by 0.32 and 0.34 eV in PBEsol. Its other charges were started only there, and on another site its levels may differ.", "Aligned by the mean electrostatic potential, HSE06's valence-band top lies 0.31 eV below r²SCAN's, and its conduction-band bottom 0.05 eV above r²SCAN's, whose gap is 1.91 eV with the supercell's settings. Unless it is said below, a deep level stays put while those edges move, so its depth changes by that edge's shift.", "The charges' crossing (+1/−1) lies 1.69 eV above the valence-band top.", "At a charge of +1, it has 3 Al at 1.93 Å, where P had 1 Ga at 2.37 Å and 3 Al at 2.37 Å (of which 1 Ga is now 3.39 Å away), and lies 0.5 Å off the site. At a charge of −1, it has 3 Al at 1.85 to 1.95 Å, where P had 1 Ga at 2.37 Å and 3 Al at 2.37 Å (of which 1 Ga is now 2.97 Å away), and lies 0.8 Å off the site. At a charge of 0 the defect has the localised electron. 45% of its orbital is on one Ga, with 10% on one O and 22% in all on three P nearby. The Ga's 3 bonds to P, of 2.32 Å, lengthen by 0.07 Å. The Ga moves 0.46 Å relative to those neighbours.", "These energies put the crystal 2 meV per atom above its competing phases of other formulas, which is within the functional's error, so it is taken as level with them, which narrows the chemical potentials' range or fixes them.", "The following capture's numbers are only for information, and aren't settled, since the energy of one of its two charges isn't. At a charge of 0 the defect can capture a hole from the valence-band top, which frees 1.42 eV. The atoms then move, by 3.8 amu^½ Å in mass-weighted distance, and give 0.55 eV to phonons, so the emission peaks at 0.86 eV. Of that relaxation, 0.05 eV is the correction for the cell's size, mostly for the ions' polarisation beyond it. The motion and its forces are only those within the cell. By the forces that set off that motion, the phonons' mean energy is 32 meV, and so the Huang–Rhys factor is 17. That makes the band 0.31 eV wide at half its height in the cold, and 0.42 eV at 300 K. The two states' parabolas cross 0.33 eV up, which is the classical barrier to capture without light. Any error in HSE06's gap passes into these energies.", "At a charge of 0 the electron is loosely trapped. In our tests such ones came out up to 1.1 eV deeper than in HSE06, so that charge's energy and levels aren't settled. That charge may be the lowest in mid-gap, so the energy there isn't settled.", "These numbers aren't settled, and are only for information. The charges that came out stable are +1, 0 and −1. With the Fermi level at the valence-band top, the formation energy came out at 2.44 eV at a charge of 0. A localised carrier's energy is from an orbital of the distorted cell without it, and moves with its band edge from r²SCAN to HSE06. Counted from the valence-band top, the runs put the level (+1/0) at 1.42 eV and the level (0/−1) at 1.97 eV. In mid-gap the formation energy came out at 2.16 eV."]}, "run_times": {"this_property": ["Our DFT code, r²SCAN single point (10 atoms, 48 k-points): 7 s on 4 vCPUs (AMD EPYC).", "Our DFT code, HSE06 single point with band energies (10 atoms, 64 k-points, bands at 2 k-points): 63 s on 16 vCPUs (AMD EPYC).", "Our DFT code, r²SCAN single point with band energies (10 atoms, 144 k-points, bands at 4 k-points): 11 s on 4 vCPUs (AMD EPYC).", "Our DFT code, r²SCAN DFPT Γ-point phonons, permittivity and Born charges with their ground state (10 atoms, 80 k-points, further k-points of its own for the field's response): 35 s on 16 vCPUs (AMD EPYC).", "pydefect, finite-size charge corrections, 13 runs: 2 to 3 s each on 4 vCPUs, summing to 28 s.", "Its runs, timed or not, include those on the perfect crystal, and any on an element, but not those behind its hull of competing phases."]}}